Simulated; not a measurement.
{"formula": "CuAlO2", "space_group": "P6_3/mmc", "property": "surface energy and band edges", "of": {"face": "(2 1 -3 0)", "termination": "CuO2, with 2 Al at 0.31 Å beneath it as cut"}, "method": {"name": "r²SCAN on a slab, with HSE06 for the band edges that are marked so", "program": "dft", "known_error": "In our tests on ten faces, ionisation energies were on average 0.4 eV off in HSE06 and 0.8 in r²SCAN, and up to 1.1 and 1.7 too low (MgO), and seven faces' affinities 0.3 and 0.4 eV off on average, and up to 0.9 and 1.2; the surface energy is untested."}, "notes": ["The band edges are the crystal's own, and leave out the face's states in the gap.", "The cut breaks 14.1 Al–O (1.90 Å) and 14.1 Cu–Cu (2.84 Å) bonds per nm², for the two new faces together.", "The Cu–Cu pairs were taken for bonds by their distances alone. Here those atoms are at most weakly bonded to each other, so those pairs are better read as contacts.", "The slab is bare and stoichiometric. A learned potential (PET-OMat) chose its cut and starting positions, from which r²SCAN relaxed it, with its middle held. A reconstruction may have been missed.", "The remaining notes are on the crystal's structure and ground state.", "r²SCAN puts Cu's and Ag's filled d levels too high, so such a compound's gap is typically 0.8 to 1.5 eV too narrow, and can close."], "values": {"surface_energy_J_per_m2": 1.44, "ionisation_energy_eV": 4.75, "electron_affinity_eV": 2.49, "ionisation_energy_hse06_eV": 5.44, "electron_affinity_hse06_eV": 1.95, "gap_at_face_eV": 2.06, "empty_surface_states_below_conduction_bottom_eV": 0.2, "tensile_surface_stress_averaged_over_directions_N_per_m": 0.9, "outer_atoms_move_out_from_slab_middle_A": {"Cu": -0.05, "O": 0.0}}, "structure": {"cell": {"a": 2.845, "c": 11.295}, "sites": [["Cu", "2c", "1/3", "2/3", 0.25], ["Al", "2a", 0, 0, 0], ["O", "4f", "1/3", "2/3", 0.0853]], "relaxed_in": "r²SCAN", "starting_structure": "a measured one from the Crystallography Open Database", "slab": {"atoms": 136, "thickness_A": 15.8, "surface_cell": {"a": 7.53, "b": 11.3, "gamma": 90.0}}}, "ground_state": {"method": "r²SCAN", "program": "dft", "energy_above_hull_meV_per_atom": 0, "magnetic_order": "none"}, "run_times": {"this_property": ["The learned potential PET-OMat, first guess at the structure, which DFT may not use (8 atoms): 7 s on 4 vCPUs (AMD EPYC).", "The learned potential PET-OMat, screening and relaxations of candidate slabs, 3 runs (at most 128 atoms): from 50 s (1 face) to 3.9 min (13 faces) on 16 vCPUs (Intel Xeon), summing to 6.3 min.", "r²SCAN relaxation in a fixed cell, 6 runs (cell with vacuum): from 14 s (40 atoms, 12 k-points, 4 steps) to 83 s (128 atoms, 8 k-points, 4 steps) on 16 vCPUs (AMD EPYC), summing to 4.6 min.", "r²SCAN single point, 5 runs: from 6 s (8 atoms, 160 k-points) to 31 s (40 atoms, 16 k-points, cell with vacuum) on 4 vCPUs (AMD EPYC), summing to 90 s.", "r²SCAN single point, 7 runs (cell with vacuum): from 19 s (80 atoms, 6 k-points) to 74 s (128 atoms, 15 k-points) on 16 vCPUs, summing to 4.3 min.", "r²SCAN single point with band energies, 3 runs (cell with vacuum): from 51 s (64 atoms, 16 k-points, bands at 27 k-points) to 1.8 min (136 atoms, 6 k-points, bands at 14 k-points) on 16 vCPUs (AMD EPYC), summing to 4.2 min.", "r²SCAN single point with band energies (8 atoms, 128 k-points, bands at 1 k-point): 5 s on 4 vCPUs (AMD EPYC).", "HSE06 single point with band energies (8 atoms, 128 k-points, bands at 4 k-points): 13 s on 16 vCPUs (Intel Xeon).", "HSE06 single point, 2 runs (cell with vacuum): 6.8 min (40 atoms, 10 k-points) and 89 min (88 atoms, 4 k-points) on 16 vCPUs.", "HSE06 single point, unfinished (80 atoms, 6 k-points, cell with vacuum): 5.0 h on 16 vCPUs (AMD EPYC).", "Together these used 111 vCPU-hours.", "These runs were for 3 cuts of its faces together."]}}